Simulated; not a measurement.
{"formula": "BaSb(PO4)2", "space_group": "P-3", "property": "magnetic ground state among collinear orders", "method": {"name": "r²SCAN", "program": "dft", "known_error": "On insulators without a U in our tests, it told rightly whether a magnet has a net moment or is an antiferromagnet in 124 of 135, missed measured ordered moments by 0.4 μB on average, and gave an order to 9 of 22 that really have none. Its competing phases and elements may have used any of our builds. Put on one zero, their energies agreed within 0.13 meV per atom in nine of ten, but about one magnetic run in fifty ended in another state."}, "notes": ["The moments are spins alone, and a site's is that within a sphere whose radius is about 0.4 of its atom's shortest bond.", "A label such as O2 counts that element's sites, in the structure's order.", "The values with spin–orbit coupling rest on a further run, with no atom moved and the spins started along c. All the others leave it out."], "caution": "Some of these results are doubtful; see the notes after them.", "structure": {"cell": {"a": 4.948, "c": 7.962}, "sites": [["Ba", "1a", 0, 0, 0], ["Sb", "1b", 0, 0, 0.5], ["P", "2d", "1/3", "2/3", 0.2667], ["O", "2d", "1/3", "2/3", 0.0766], ["O", "6g", 0.0561, 0.3541, 0.3301]], "relaxed_in": "r²SCAN", "starting_structure": "a calculated one from the Alexandria database"}, "values": {"magnetic_order": "antiferromagnetic", "kind_of_order_is_decided_in_this_method": false, "net_moment_μB_per_formula_unit": 0.0, "site_moments_μB": {"Sb": [0.19, -0.19], "O2": [0.08, -0.08]}, "with_spin_orbit": {"sizes_of_spin_moments_μB": {"Sb": 0.19}}, "without_it_on_the_same_k_points": {"sizes_of_spin_moments_μB": {"Sb": 0.19}}, "list_of_orders": [{"order": "the ground state's order (spins opposed in none of the Sb–Sb pairs at 4.95 Å and all at 7.96 Å)", "energy_meV_per_magnetic_atom": -0.7}, {"order": "parallel spins", "energy_meV_per_magnetic_atom": 0}, {"order": "spins opposed in 2/3 of the Sb–Sb pairs at 4.95 Å and none at 7.96 Å", "energy_meV_per_magnetic_atom": 0.0}, {"order": "spins opposed in 2/3 of the Sb–Sb pairs at 4.95 Å and all at 7.96 Å", "energy_meV_per_magnetic_atom": 0.0}]}, "ground_state": {"method": "r²SCAN", "program": "dft", "energy_above_hull_meV_per_atom": 82}, "notes_on_the_results": {"notes": ["By their coarse meshes of k-points, the list's energies can be several meV off.", "The magnetic order is undecided, since the lowest states are too close to rank with confidence. One of them has a net moment of 1.0 μB per formula unit, and the values are for another. Spins are parallel out to 4.95 Å, and opposed in all of the Sb–Sb pairs at 7.96 Å and in none at 8.57 Å. The spins form alternating (001) layers, 8.0 Å apart.", "This is the lowest state found from five collinear starts. The list's distances and energies, per Sb, are from rougher runs with fewer k-points, on the structure relaxed from parallel spins. With the full k-points, and relaxed only where that promised a gain, this state lies 0.7 meV per Sb below parallel spins. Relaxing this order promised next to no gain, so its structure is the one to which the parallel start relaxed. The gap depends on the order: in r²SCAN and on the same k-points, another state, with a net moment of 1.0 μB per formula unit, has a gap that is 0.17 eV narrower. The list leaves out the state without moments, which lies at +133.", "In r²SCAN, a gap as narrow as this crystal's is often half the real one, or less.", "By the formula's charges, its Sb has a partly filled s shell, so in the real crystal those ions may split into two valences, and have no moments. In our tests the lowest forms of BaBiO₃, SrBiO₃ and BiO₂ had two Bi sites and no moments."]}}